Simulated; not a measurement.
{"material": "amorphous SiO₂/largely crystalline HfO₂ with an oxide layer of 50% Rb and 50% Tb", "family": "dipole layers between amorphous silica and largely crystalline hafnia", "design": {"dopant": "Rb", "codopant": "Tb", "share": 50}, "added_cations_1e14_per_cm2": {"Rb": 3.63, "Tb": 3.63}, "method": "Learned potentials made this structure. NEP89 quenched the two films, and PET-MAD relaxed them, and then, with every mass set to 25 u, melted the middle of the stack at 5000 K, held it at 3200 K for 4.5 ps, cooled it to 1400 K in 9 ps and then to 100 K, and relaxed it. r²SCAN in our DFT code at 500 eV (PAW, Γ point, dipole correction) then relaxed it for up to 12 steps, towards 0.12 eV/Å. Atoms tagged 0 stayed where the potentials put them, and those tagged 2 moved as one body. The undoped stacks' and crystalline oxides' values were calculated beforehand in our DFT code, with the same PAW files. A threshold shift is the vacuum step of a blank, which is the same stack with a layer of HfO₂, less this stack's. The learned potential is poor for open 4f shells, so it melted Y in place of Tb, and only the DFT relaxation tells the two apart. There Tb is trivalent, with its 4f electrons held in the core, so their levels are left out of the gap.", "check_against_measurements": "This method missed its check: for six elements, differences between mean shifts were 0.32 V off, where 0.25 was allowed and predicting no change gives 0.44. That supports a large change's direction, and not its size. The other quantities are unchecked. No measured shift was compared for Rb. No measured shift was compared for Tb.", "limits": "There is no silicon channel, gate metal or fixed charge, and the layer was put at the interface by hand. The potentials have no explicit long-range electrostatics. PET-MAD's energies favour large dipoles more than r²SCAN's do, so it probably exaggerates differences between layers. The slab's free faces can set its gap. The melt's height is fixed by an assumed volume for each oxide, which the added thickness mostly repeats.", "note": "This is one small glass. Its step scatters from glass to glass by 0.6 to 1.2 V, depending on the layer, so only the mean of many is a prediction. A state's shares are as our DFT code divides it among the atoms, and another division would give other shares.", "caution": "Some of these results are doubtful; see the notes after them.", "zero_of_the_shifts": "The blank only adds HfO₂ to HfO₂, which should shift nothing, yet its vacuum step lies 0.26 ± 0.05 V from that of the stack with no layer, for an unknown cause. So the zero of these shifts is unsure by about that much, and those from the blank were mostly more negative than the measured ones.", "threshold_shift_of_all_cells_V": {"mean": -1.155, "standard_error": 0.095, "cells": 125, "mean_from_the_stack_with_no_layer": -0.887}, "r2SCAN": {"vacuum_step_hafnia_less_silica_eV": -0.699, "slab_gap_eV": 4.252, "highest_filled_state_shares": {"O": 0.94, "Si": 0.04, "Hf": 0.0, "Tb": 0.0, "Rb": 0.01}, "lowest_empty_state_shares": {"O": 0.4, "Si": 0.0, "Hf": 0.6, "Tb": 0.0, "Rb": 0.0}, "threshold_shift_V": -0.86, "largest_force_left_eV_per_angstrom": 0.114, "dopants": {"Rb": {"effective_coordination_number": 6.4, "oxygen_bond_angstrom": 3.021, "share_of_its_oxygens_on_Si": 0.67, "share_of_its_oxygens_on_Hf": 0.33}, "Tb": {"effective_coordination_number": 4.95, "oxygen_bond_angstrom": 2.24, "share_of_its_oxygens_on_Si": 0.44, "share_of_its_oxygens_on_Hf": 0.44}}, "Si_O_Si_bridges": 44, "oxygens_on_one_Si": 8, "O_O_bonds": 0}, "structure_from_the_learned_potentials": {"cell_angstrom": [10.5, 10.5, 29.0], "elements": "O O Si O O O O Si Si O O Si O O O Si O O Si Si Si O O Si O O O Si O O Si Si O O O O O Si Si O O O Si Si O O Si O O Si O O O O O O O O O Si O Si Si O O O O Si Si O O Si O Hf O Hf O Hf Hf O O Hf Hf O O O O Hf O O O O O O O Hf O Hf O Hf O Hf O O Hf O O Hf O O O Hf O Hf O O O O O Hf O O O Hf O O O O Hf Hf O Hf Hf Hf O O O Hf O O O O O Hf Tb Rb Rb O O Tb Tb O O O Rb Rb Tb O O O", "tags": "0111010001010011100100100000110011000100101011101110101000011010111101111122111211212222112221121111121221112222222211111211121212211212222112221111111111111111", "positions_angstrom": [[2.293, 9.936, 6.983], [7.669, 1.115, 9.959], [5.17, 9.386, 11.344], [2.97, 5.806, 10.314], [10.026, 10.475, 7.188], [4.598, 5.647, 14.772], [7.614, 9.796, 5.879], [3.198, 8.731, 6.389], [0.568, 2.601, 8.456], [3.1, 1.551, 12.396], [9.346, 1.275, 5.091], [2.784, 10.452, 12.858], [1.461, 1.271, 8.464], [9.196, 4.045, 5.223], [5.548, 2.879, 12.52], [6.908, 5.64, 9.433], [6.677, 9.084, 11.763], [6.15, 9.936, 8.035], [1.002, 10.329, 7.883], [7.162, 2.885, 13.008], [3.392, 6.002, 7.265], [3.493, 7.612, 7.541], [7.543, 4.105, 13.982], [0.441, 7.893, 5.588], [5.853, 1.203, 6.073], [0.282, 7.858, 7.23], [1.754, 5.787, 7.331], [6.083, 5.442, 6.53], [8.132, 6.603, 9.968], [5.18, 0.18, 10.326], [0.398, 6.431, 8.04], [9.341, 2.633, 6.012], [7.452, 4.082, 9.386], [3.764, 3.313, 10.562], [2.081, 8.043, 5.316], [0.166, 2.857, 6.914], [4.703, 9.292, 5.907], [3.008, 4.339, 9.568], [6.062, 10.117, 6.418], [10.09, 9.16, 5.007], [3.238, 4.064, 13.045], [6.029, 2.026, 8.534], [4.285, 6.584, 10.907], [9.2, 10.286, 5.783], [0.89, 9.491, 9.269], [1.548, 3.732, 9.169], [0.487, 9.744, 10.824], [9.614, 5.577, 7.445], [10.163, 0.517, 11.286], [3.972, 2.901, 12.137], [9.72, 2.701, 9.406], [6.267, 6.156, 7.973], [4.465, 8.137, 10.528], [4.55, 5.86, 6.064], [1.81, 9.604, 11.782], [10.116, 6.56, 5.077], [7.469, 5.895, 5.757], [5.995, 3.833, 6.534], [8.076, 2.392, 6.992], [6.266, 0.591, 9.226], [4.267, 9.763, 12.634], [9.087, 5.544, 5.868], [8.205, 2.732, 10.029], [3.85, 4.76, 8.235], [9.764, 6.13, 12.086], [9.913, 8.461, 11.098], [5.675, 5.797, 10.507], [9.582, 6.882, 10.696], [6.465, 2.39, 7.016], [8.126, 3.031, 11.624], [0.26, 6.493, 9.616], [3.432, 5.58, 13.67], [6.497, 4.538, 20.361], [7.975, 0.327, 19.714], [4.656, 0.489, 21.983], [8.148, 1.751, 23.562], [4.646, 9.634, 18.183], [1.106, 6.113, 19.815], [2.92, 3.348, 18.671], [6.394, 2.902, 23.991], [4.75, 4.555, 18.641], [6.263, 8.305, 18.09], [9.894, 4.337, 22.46], [0.939, 2.118, 18.574], [4.655, 5.739, 21.978], [9.901, 0.461, 23.936], [1.145, 0.494, 21.979], [4.65, 6.999, 23.56], [4.375, 7.041, 18.029], [6.28, 3.928, 16.684], [9.904, 8.152, 23.989], [8.151, 8.467, 22.176], [4.653, 8.466, 22.171], [6.312, 9.72, 20.329], [9.842, 4.473, 20.316], [4.649, 1.751, 23.562], [6.384, 1.708, 20.037], [4.617, 6.032, 19.949], [6.585, 6.845, 16.675], [6.457, 3.255, 18.702], [4.073, 6.53, 12.504], [1.146, 1.752, 23.561], [1.135, 4.628, 18.465], [1.145, 3.218, 22.17], [1.147, 7.002, 23.556], [2.955, 9.76, 20.309], [3.092, 4.325, 16.749], [9.893, 3.428, 18.442], [6.405, 0.461, 23.934], [4.648, 3.213, 22.168], [2.898, 5.709, 23.922], [9.901, 9.589, 22.463], [8.144, 5.745, 21.979], [2.897, 4.332, 22.457], [8.146, 3.218, 22.172], [1.14, 5.742, 21.976], [4.673, 2.101, 18.234], [2.919, 4.61, 20.309], [6.497, 7.051, 19.649], [4.92, 5.396, 16.697], [1.53, 7.101, 17.951], [2.898, 8.149, 23.988], [2.961, 1.783, 20.041], [4.67, 0.625, 19.765], [9.843, 7.056, 19.805], [6.399, 5.709, 23.935], [8.172, 4.766, 18.289], [6.398, 8.151, 23.993], [2.877, 8.497, 18.59], [6.404, 9.584, 22.465], [8.156, 0.494, 21.981], [1.281, 0.516, 19.773], [8.246, 5.927, 19.935], [6.397, 4.336, 22.462], [7.705, 9.656, 18.091], [9.896, 2.903, 23.989], [2.898, 0.46, 23.93], [8.15, 6.999, 23.564], [2.897, 2.901, 23.987], [9.867, 6.376, 15.318], [9.888, 10.303, 20.229], [1.15, 8.469, 22.165], [9.895, 5.71, 23.932], [2.901, 9.585, 22.462], [0.104, 7.48, 13.63], [4.734, 1.193, 15.488], [6.858, 6.848, 13.336], [7.473, 1.419, 13.578], [9.304, 9.089, 13.836], [1.154, 5.517, 16.363], [8.198, 5.018, 15.906], [1.573, 9.922, 18.16], [2.893, 7.166, 20.173], [8.363, 2.077, 18.59], [0.39, 3.34, 12.304], [10.426, 0.101, 15.997], [8.376, 10.317, 12.404], [2.248, 10.369, 14.328], [2.018, 6.111, 14.256], [9.999, 3.875, 16.511]]}, "structure_after_r2SCAN": {"cell_angstrom": [10.5, 10.5, 29.0], "elements": "O O Si O O O O Si Si O O Si O O O Si O O Si Si Si O O Si O O O Si O O Si Si O O O O O Si Si O O O Si Si O O Si O O Si O O O O O O O O O Si O Si Si O O O O Si Si O O Si O Hf O Hf O Hf Hf O O Hf Hf O O O O Hf O O O O O O O Hf O Hf O Hf O Hf O O Hf O O Hf O O O Hf O Hf O O O O O Hf O O O Hf O O O O Hf Hf O Hf Hf Hf O O O Hf O O O O O Hf Tb Rb Rb O O Tb Tb O O O Rb Rb Tb O O O", "tags": "0111010001010011100100100000110011000100101011101110101000011010111101111122111211212222112221121111121221112222222211111211121212211212222112221111111111111111", "positions_angstrom": [[2.293, 9.936, 6.983], [7.75, 1.062, 9.824], [5.248, 9.237, 11.37], [3.025, 5.682, 10.395], [10.026, 10.475, 7.188], [4.628, 5.132, 14.774], [7.614, 9.796, 5.879], [3.198, 8.731, 6.389], [0.568, 2.601, 8.456], [3.079, 1.344, 12.141], [9.346, 1.275, 5.091], [2.796, 10.298, 12.732], [1.461, 1.271, 8.464], [9.196, 4.045, 5.223], [5.552, 2.557, 12.375], [6.934, 5.59, 9.408], [6.709, 8.83, 11.849], [6.15, 9.936, 8.035], [1.002, 10.329, 7.883], [7.147, 2.605, 12.879], [3.392, 6.002, 7.265], [3.493, 7.612, 7.541], [7.463, 3.797, 13.897], [0.441, 7.893, 5.588], [5.853, 1.203, 6.073], [0.282, 7.858, 7.23], [1.754, 5.787, 7.331], [6.083, 5.442, 6.53], [8.153, 6.555, 9.929], [5.324, 0.055, 10.377], [0.398, 6.431, 8.04], [9.341, 2.633, 6.012], [7.5, 4.046, 9.312], [3.829, 3.154, 10.401], [2.081, 8.043, 5.316], [0.166, 2.857, 6.914], [4.703, 9.292, 5.907], [3.033, 4.272, 9.552], [6.062, 10.117, 6.418], [10.09, 9.16, 5.007], [3.278, 3.819, 12.869], [6.029, 2.026, 8.534], [4.356, 6.446, 10.969], [9.2, 10.286, 5.783], [0.867, 9.463, 9.242], [1.555, 3.725, 9.155], [0.51, 9.606, 10.815], [9.614, 5.577, 7.445], [10.207, 0.352, 11.389], [3.998, 2.664, 11.953], [9.755, 2.671, 9.42], [6.267, 6.156, 7.973], [4.501, 8.0, 10.578], [4.55, 5.86, 6.064], [1.886, 9.408, 11.664], [10.116, 6.56, 5.077], [7.469, 5.895, 5.757], [5.995, 3.833, 6.534], [8.076, 2.392, 6.992], [6.302, 0.573, 9.216], [4.309, 9.638, 12.632], [9.087, 5.544, 5.868], [8.217, 2.678, 9.958], [3.85, 4.76, 8.235], [9.769, 5.938, 12.018], [9.894, 8.356, 11.058], [5.726, 5.67, 10.508], [9.593, 6.777, 10.677], [6.465, 2.39, 7.016], [8.099, 2.926, 11.547], [0.298, 6.447, 9.614], [3.52, 5.253, 13.628], [6.67, 3.452, 20.207], [8.174, -0.696, 19.546], [4.836, -0.601, 21.826], [8.328, 0.66, 23.405], [4.813, 8.612, 18.068], [1.279, 5.054, 19.688], [3.088, 2.309, 18.506], [6.574, 1.812, 23.834], [4.914, 3.527, 18.491], [6.449, 7.339, 18.069], [10.074, 3.246, 22.303], [1.088, 1.088, 18.412], [4.835, 4.648, 21.821], [10.08, -0.63, 23.779], [1.324, -0.596, 21.822], [4.83, 5.908, 23.402], [4.555, 6.027, 17.926], [6.413, 2.96, 16.52], [10.083, 7.061, 23.832], [8.331, 7.376, 22.019], [4.832, 7.375, 22.014], [6.506, 8.645, 20.136], [10.019, 3.405, 20.155], [4.828, 0.661, 23.405], [6.566, 0.656, 19.854], [4.779, 4.984, 19.817], [6.81, 5.877, 16.644], [6.628, 2.222, 18.531], [4.186, 6.322, 12.577], [1.325, 0.661, 23.404], [1.326, 3.601, 18.301], [1.324, 2.128, 22.012], [1.327, 5.912, 23.399], [3.116, 8.716, 20.163], [3.28, 3.335, 16.56], [10.064, 2.435, 18.269], [6.584, -0.63, 23.777], [4.827, 2.122, 22.01], [3.077, 4.619, 23.764], [10.08, 8.498, 22.306], [8.323, 4.654, 21.822], [3.076, 3.242, 22.3], [8.325, 2.127, 22.014], [1.319, 4.652, 21.819], [4.842, 1.072, 18.075], [3.089, 3.542, 20.153], [6.665, 5.987, 19.567], [5.06, 4.435, 16.578], [1.706, 6.078, 17.838], [3.078, 7.058, 23.83], [3.13, 0.746, 19.864], [4.842, -0.407, 19.607], [10.008, 5.98, 19.653], [6.578, 4.619, 23.778], [8.315, 3.714, 18.163], [6.578, 7.06, 23.836], [3.052, 7.469, 18.47], [6.583, 8.494, 22.308], [8.336, -0.597, 21.824], [1.449, -0.519, 19.609], [8.401, 4.871, 19.805], [6.576, 3.245, 22.305], [7.906, 8.647, 17.932], [10.075, 1.812, 23.832], [3.078, -0.631, 23.773], [8.329, 5.908, 23.406], [3.076, 1.81, 23.83], [9.988, 5.588, 15.28], [10.072, 9.256, 20.063], [1.33, 7.378, 22.008], [10.074, 4.62, 23.774], [3.081, 8.494, 22.305], [0.119, 6.926, 13.77], [4.915, 0.679, 15.221], [6.913, 6.583, 13.58], [7.522, 1.146, 13.431], [9.336, 8.606, 13.936], [1.322, 4.601, 16.231], [8.316, 4.236, 15.868], [1.766, 8.903, 17.995], [3.057, 6.114, 20.052], [8.564, 1.041, 18.413], [0.383, 2.984, 12.324], [10.634, -0.391, 15.968], [8.494, 9.926, 12.505], [2.235, 10.313, 14.191], [2.096, 5.705, 14.242], [10.165, 2.984, 16.352]]}, "notes_on_the_results": {"known_limit": "Where our DFT code holds a lanthanide's 4f shell in the core, it uses pslibrary's PAW files with an added f projector. That projector was set by agreement with VASP, so a repeat in VASP isn't wholly independent. "}, "run_times": ["melt and quench of 2 cells with the learned potential PET-MAD, 64 runs (160 atoms): 2,003 to 4,885 s each on 4 vCPUs (AMD EPYC, Intel Xeon).", "r²SCAN relaxation in our DFT code, 125 runs (160 atoms): 117 to 984 s each on 16 vCPUs (AMD EPYC, Intel Xeon).", "HSE06 single point in our DFT code, 4 runs (160 atoms): 508 to 634 s each on 16 vCPUs (AMD EPYC)."]}